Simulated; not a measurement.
{"formula": "CuIn3P2Te2", "space_group": "P-4m2", "property": "point defect", "of": {"defect": "Nd on In's site", "site": ["In", "2f", 0.5, 0.5, 0.2639]}, "method": {"name": "r²SCAN+rVV10 supercell at one k-point, searched from several starting structures in PBEsol, corrected for its size, and set against HSE06's band edges, with the 4f electrons of Nd held in the core, as many as Nd³⁺ has", "program": "VASP 6.6.1, with our DFT code for the band edges and the permittivity, and pydefect 0.10.1 for the correction", "known_error": "This sort of defect wasn't checked systematically, but donors' levels deeper than 0.1 eV were 0.4 eV from measured ones on average, and anion vacancies' 0.6 eV; any level at which the 4f shell of Nd gains or loses an electron is missing, and so is any charge that needs one; formation energies were 0.5 eV off for Schottky and Frenkel pairs, nearly all in halides, and a like calculation of neutral oxygen vacancies was 0.8 eV off."}, "notes": ["Charges from +2 to −2 were calculated, in a supercell of 48 atoms whose images lie 9.5 Å apart. There, at one mean-value k-point, away from Γ, VASP relaxed 14 defect structures with PBEsol, and then, with r²SCAN+rVV10, the best at each charge that the defect held. A relaxation stops, often at its first step in the second functional, once it is predicted to gain under 4 meV more in the first or 8 meV in the second, and that gain is counted. One that runs out of steps may have up to 50 meV left. The size correction (after Kumagai and Oba) uses a static permittivity of 12.0 to 12.2 by axis, from our DFT code's perturbation theory with r²SCAN. That functional gives this crystal a direct gap of only 0.32 eV, so the permittivity is a rough one, from a coarse k-mesh that avoids the points of high symmetry. Of two sites it is on the one that is lowest at a charge of 0, by 0.09 eV in PBEsol. Its other charges were started only there, and on another site its levels may differ.", "The 4f electrons of Nd are held in the core, so any band edge, level or trapping that they would bring is left out.", "An electron that might trap itself beside it wasn't sought. Only the nearest neighbours are listed, so longer bonds may be left out.", "The remaining notes are on the crystal's structure and ground state.", "The ground state's two gaps alone don't show whether spin–orbit coupling has inverted the bands.", "r²SCAN+rVV10 puts Cu's and Ag's filled d levels too high, so such a compound's gap is typically 0.6 to 1.1 eV too narrow, and can close.", "With spin–orbit coupling a gap in r²SCAN+rVV10 is usually too narrow, unless the bands are inverted, so it needn't be nearer the real one than the gap without."], "structure": {"cell": {"a": 4.262, "c": 12.137}, "sites": [["Cu", "1a", 0, 0, 0], ["In", "1d", 0, 0, 0.5], ["In", "2f", 0.5, 0.5, 0.2639], ["P", "2g", 0, 0.5, 0.3817], ["Te", "2g", 0, 0.5, 0.8845]], "relaxed_in": "r²SCAN+rVV10", "starting_structure": "a calculated one, made by putting other elements into a structure from the Materials Project or the Crystallography Open Database and relaxing it with the learned potential PET-OMat"}, "values": {"host_band_gap_eV": 0.8, "stable_charges": [0], "transition_levels": [], "formation_energy_with_fermi_level_at_valence_band_top_eV": {"0": 1.77}, "formation_energy_with_fermi_level_in_mid_gap_eV": 1.77, "growth_for_these_energies": {"favours_the_defect": "most", "chemical_potentials_from_elements_at_0_K_eV": {"Nd": -3.77, "In": -0.48}, "in_equilibrium_with": ["the phases into which the crystal would decompose, in its place", "solid Cu₂P from Alexandria", "solid InP from the Materials Project", "solid InTe (structure by analogy)", "solid CuIn₅Te₈ from the Materials Project", "solid Nd₅Te₉ (structure by analogy)"]}}, "ground_state": {"method": "r²SCAN+rVV10", "program": "our DFT code", "energy_above_hull_meV_per_atom": 12, "magnetic_order": "none"}, "notes_on_the_results": {"notes": ["Aligned by the mean electrostatic potential, HSE06's valence-band top lies 0.38 eV below r²SCAN+rVV10's, and its conduction-band bottom 0.11 eV above r²SCAN+rVV10's, whose gap is 0.31 eV with the supercell's settings. These values leave out spin–orbit coupling, which narrows the ground state's gap by 0.12 eV. Unless it is said below, a deep level stays put while those edges move, so its depth changes by that edge's shift.", "The defect is neutral at every Fermi level, with no level in the gap.", "At a charge of 0, it has 2 P at 2.82 Å and 2 Te at 2.99 Å, where In had 2 P at 2.57 Å and 2 Te at 2.79 Å.", "These energies put the crystal 12 meV per atom above its competing phases of other formulas, which is within the functional's error, so it is taken as level with them, which narrows the chemical potentials' range or fixes them."]}, "run_times": {"this_property": ["Our DFT code, r²SCAN single point, 2 runs (8 atoms): 10 s (50 k-points) and 14 s (243 k-points) on 4 vCPUs (AMD EPYC).", "Our DFT code, r²SCAN single point with band energies, 4 runs (8 atoms): from 10 s (147 k-points, bands at 4 k-points) to 25 s (100 k-points, bands at 78 k-points) on 4 vCPUs (AMD EPYC), summing to 58 s.", "Our DFT code, HSE06 single point with band energies (8 atoms, 147 k-points, bands at 3 k-points): 2.2 min on 16 vCPUs (AMD EPYC).", "Our DFT code, HSE06 single point (8 atoms, 147 k-points): 69 s on 16 vCPUs (AMD EPYC).", "Our DFT code, r²SCAN DFPT permittivity and Born charges with their ground state (8 atoms, 36 k-points): 4.1 min on 4 vCPUs (AMD EPYC).", "Our DFT code, r²SCAN DFPT Γ-point phonons with their ground state (8 atoms, 36 k-points): 12 min on 4 vCPUs (AMD EPYC).", "pydefect, finite-size charge corrections, 11 runs: 2 to 3 s each on 4 vCPUs (AMD EPYC), summing to 28 s.", "Its runs, timed or not, include those on the perfect crystal, and any on an element, but not those behind its hull of competing phases."]}}